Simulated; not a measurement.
{"formula": "SrPb2S3", "space_group": "Immm", "property": "Bader charges", "method": {"name": "r²SCAN+rVV10, with Bader's analysis of the density", "program": "our DFT code", "known_error": "In our tests on over 100 crystals, our DFT code's and VASP's mean charges of an element differed by 0.01 e in the median, and by about 0.3 e at most, in perchlorates, where our DFT code's match a calculation with all the electrons."}, "notes": ["A Bader charge is not an oxidation state: in a salt it's usually smaller, and in an alloy it also counts how the atoms share the space.", "Our own script averages the atoms' charges, and gives any maximum of the density on a bond between two like atoms of a non-metal or metalloid to those atoms.", "The values leave out spin–orbit coupling.", "The remaining notes are on the crystal's structure and ground state.", "Without spin–orbit coupling, the gap in r²SCAN+rVV10 of a compound of Pb, Bi or Po can be far wider than the real one, as it is in PbTe and Bi₂Te₃.", "With spin–orbit coupling a gap in r²SCAN+rVV10 is usually too narrow, so it needn't be nearer the real one than the gap without."], "structure": {"cell": {"a": 4.223, "b": 5.963, "c": 12.685}, "sites": [["Sr", "2a", 0, 0, 0], ["Pb", "4i", 0, 0, 0.3332], ["S", "2d", 0.5, 0, 0.5], ["S", "4j", 0.5, 0, 0.1661]], "relaxed_in": "r²SCAN+rVV10", "starting_structure": "a calculated one from the Alexandria database"}, "values": {"mean_charges_e": {"Sr": 1.52, "Pb": 1.05, "S": -1.21}, "mean_basin_volumes_Å3": {"Sr": 18.7, "Pb": 24.7, "S": 30.6}}, "ground_state": {"method": "r²SCAN+rVV10", "program": "our DFT code", "energy_above_hull_meV_per_atom": 9, "magnetic_order": "none"}, "run_times": {"this_property": ["Our DFT code, r²SCAN+rVV10 single point with Bader charges (6 atoms, 243 k-points): 15 s on 4 vCPUs (AMD EPYC)."]}}